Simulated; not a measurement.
{"formula": "Sc2CuAl3", "space_group": "P6_3/mmc", "property": "magnetic ground state among collinear orders", "method": {"name": "r²SCAN", "program": "dft", "known_error": "On metals with no moment on V to Ni or in an f shell in our tests, it told rightly whether a magnet has a net moment or is an antiferromagnet in 4 of 7, gave moments to 7 of 18 that have no magnetic order, and made weak magnets' moments several times too large. Its competing phases and elements may have used any of our builds. Put on one zero, their energies agreed within 0.13 meV per atom in nine of ten, but about one magnetic run in fifty ended in another state."}, "caution": "Some of these results are doubtful; see the notes after them.", "values": {"magnetic_order": "none", "kind_of_order_is_decided_in_this_method": true, "net_moment_μB_per_formula_unit": 0.0}, "structure": {"cell": {"a": 5.327, "c": 8.307}, "sites": [["Sc", "4f", "1/3", "2/3", 0.0665], ["Cu", "2a", 0, 0, 0], ["Al", "6h", 0.8321, 0.6642, 0.25]], "relaxed_in": "r²SCAN", "starting_structure": "a calculated one from the Alexandria database"}, "ground_state": {"method": "r²SCAN", "program": "dft", "energy_above_hull_meV_per_atom": 6}, "notes_on_the_results": {"notes": ["The crystal lies 6 meV per atom above another structure of this formula, one from our own calculations in space group R-3m.", "No lower state came from starting with parallel or opposed spins."]}}